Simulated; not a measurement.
{"formula": "Cs4NaPa3Se8", "space_group": "R-3m", "property": "effective masses", "method": {"name": "r²SCAN+rVV10 without spin–orbit coupling or phonons, as the bare bands' conductivity masses, averaged over each edge's carriers at 300 K", "program": "The DFT code and BoltzTraP2 26.3.1", "known_error": "We have no test on magnets or on bands as narrow as its holes', whose masses depend strongly on the functional, and whose real carriers often hop as small polarons."}, "notes": ["A carrier's mass is the harmonic mean over directions.", "The distance to the next band is the least at one k-point, among the states within 0.1 eV of the edge.", "The masses are averaged over magnetic domains.", "The moments are held in their order, which a real crystal may have lost at 300 K. Another order, even of nearly the same energy, can halve or double a heavy mass.", "Values are capped at 50 mₑ. A heavier mass is only rough, and the interpolation's noise can make it far too light.", "The calculated cell is nearly 8 copies of a smaller one. That folds the bands, so the next band can be the same one, brought from another wavevector.", "In reality an actinide's 5f bands are much changed by spin–orbit coupling and by correlation, which are left out, so the figures for any edge that is made of them are only a rough guide.", "The remaining notes are on the crystal's structure and ground state.", "Few compounds of Pa have been made, so a missing competing phase is likelier than usual.", "A partly filled 5f shell has several states in r²SCAN, and a calculation can end in one that is up to 0.1 eV per atom above the lowest, with another gap and another ranking of the magnetic orders.", "r²SCAN puts the filled 5f levels of protactinium too high and the empty ones too low, so the real gap may be much wider than r²SCAN's.", "r²SCAN+rVV10 can choose the wrong magnetic order, or give one to a crystal that really has none."], "caution": "Some of these results are doubtful; see the notes after them.", "values": {"electron_mass_mₑ": 1.1, "electron_masses_by_direction_mₑ": {"in the ab plane": 1.1, "along c": 0.95}, "electron_density_of_states_mass_mₑ": 1.1, "effective_density_of_conduction_states_at_300_K_per_cm3": 2.8e+19, "distance_to_the_next_conduction_band_of_its_spin_eV": 0.0, "hole_mass_mₑ": "over 50", "hole_masses_by_direction_mₑ": {"in the ab plane": "over 50", "along c": "over 50"}, "hole_density_of_states_mass_mₑ": 15, "effective_density_of_valence_states_at_300_K_per_cm3": 1.4e+21, "distance_to_the_next_valence_band_of_its_spin_eV": 0.02}, "structure": {"cell": {"a": 8.609, "c": 24.966}, "sites": [["Cs", "3a", 0, 0, 0], ["Cs", "9e", 0.5, 0, 0], ["Na", "3b", 0, 0, 0.5], ["Pa", "9d", 0.5, 0, 0.5], ["Se", "6c", 0, 0, 0.2305], ["Se", "18h", 0.1594, 0.8406, 0.104]], "relaxed_in": "r²SCAN+rVV10", "starting_structure": "a calculated one from the Alexandria database"}, "ground_state": {"method": "r²SCAN+rVV10", "program": "dft", "energy_above_hull_meV_per_atom": 6, "magnetic_order": "antiferromagnetic"}, "notes_on_the_results": {"notes": ["Holes: 100 mₑ in the ab plane and 120 along c, with a harmonic mean of 110. Their density-of-states mass, with all bands and valleys, is 14.9 mₑ. At the edge's own wavevector, the next band of its spin lies 0.04 eV lower. Among the states within 0.1 eV of the edge, that vertical distance falls to about 0.02 eV.", "HSE06 leaves no gap, so the real crystal may be a semimetal without these band edges.", "The remaining notes are on the crystal's structure and ground state.", "The ground state's moments on protactinium are the spins alone, without the orbital moments that spin–orbit coupling brings. The real moments on protactinium, and their order, may be quite different, or they may vanish.", "In its magnetic order, a distortion strains the crystal by up to 0.5% and shifts atoms by up to 0.05 Å, which is averaged out in the structure that is given.", "The ground state's band edges weren't searched for again with spin–orbit coupling, so its gap with that may be too wide."]}, "run_times": {"this_property": ["r²SCAN+rVV10 single point with band energies, 5 runs (32 atoms, 224 k-points, spin-polarised): from 5.1 min (bands at 22 k-points) to 24 min (bands at 320 k-points) on 16 vCPUs (Intel Xeon), summing to 77 min.", "BoltzTraP2, band interpolation and Boltzmann transport (32 atoms, 22 bands, 262 irreducible k-points): 4 s on 4 vCPUs (AMD EPYC).", "Together these used 20 vCPU-hours."]}}